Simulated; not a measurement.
{"formula": "Fe3Al", "space_group": "Fm-3m", "property": "relaxed structure and ground state", "method": {"name": "r²SCAN+D4", "program": "dft", "in_general": "The crystal is relaxed with density functional theory in a plane-wave PAW code, using r²SCAN+D4, with spin. That is r²SCAN, a meta-GGA functional, with the D4 correction for dispersion forces. DFT starts from a learned potential's guess (PET-MAD or PET-OMat) where that lies near the starting structure, and from the starting structure too where the guess goes far. A few collinear magnetic orders are tried wherever a moment survives, and the relaxation keeps the starting symmetry unless such an order lowers it. All this is at 0 K, for perfectly ordered crystals, without zero-point energy, spin–orbit coupling or a Hubbard U. D4 adds an attraction between pairs of atoms, whose strength goes by their elements, their numbers of neighbours and their estimated charges, and a term for triples. For many elements the pairs' strength can change abruptly with the number of neighbours, which put steps of up to 40 meV per atom in the energies of their measured crystals as we scaled the cells. Such steps turned up with Be, Na, Mg, K, Ca, Cr, Mn, Fe, Co, Ni, Rb, Sr, Tc, Ru, Pd, In, Sn, Cs, Ba, Eu, Re, Os, Tl and Pb, though seldom with some of them. Smaller ones, of up to about 7 meV per atom, also turned up with some of the other elements, most often Mo and W.", "caveats": ["In our tests, without D4, r²SCAN made most magnetic metals' net moments too large, a few by over half. A weak moment can be several times too large, and even a large one may not be real.", "r²SCAN puts the magnetic metals Cr, Fe and Co too low in energy beside many of their compounds, so one that has been made can seem unstable, most of all where that element is among its competing phases. In our tests, the formation energies of CoSb, Co₂P, Zr₂Co, HfCo₂, FeGe, FeSi and Cr₃Si lay about 0.1 to 0.2 eV per atom above measured ones, but those of Pt's alloys with Cr or Fe (CrPt₃, FePt, FePt₃ and Fe₃Pt) lay about as far below."]}, "notes": ["r²SCAN puts the magnetic metals Cr, Fe and Co too low in energy beside many of their compounds, so one that has been made can seem unstable, most of all where that element is among its competing phases. In our tests, the formation energies of CoSb, Co₂P, Zr₂Co, HfCo₂, FeGe, FeSi and Cr₃Si lay about 0.1 to 0.2 eV per atom above measured ones, but those of Pt's alloys with Cr or Fe (CrPt₃, FePt, FePt₃ and Fe₃Pt) lay about as far below.", "In our tests, without D4, r²SCAN made most magnetic metals' net moments too large, a few by over half. A weak moment can be several times too large, and even a large one may not be real.", "The dispersion term of r²SCAN+D4 can change abruptly with an atom's number of neighbours. As we scaled measured crystals' cells, this put steps of up to 39 meV per atom in the energies of some with Fe. We didn't check this crystal or its elements' references for such a step. One could make its cell and energy wrong."], "values": {"volume_Å3_per_atom": 11.99, "density_g_per_cm3": 6.74, "formation_energy_eV_per_atom": -0.147, "band_gap_eV": 0.0, "magnetic_order": "ferromagnetic", "net_spin_moment_μB_per_formula_unit": 7.37, "largest_atomic_spin_moment_μB": 2.63}, "structure": {"cell": {"a": 5.767}, "sites": [["Fe", "4a", 0, 0, 0], ["Fe", "8c", 0.25, 0.25, 0.25], ["Al", "4b", 0.5, 0.5, 0.5]], "relaxed_in": "r²SCAN+D4", "starting_structure": "a calculated one from the Materials Project", "before_relaxation": {"space_group": "Fm-3m", "cell": {"a": 5.774}, "sites": [["Fe", "4a", 0, 0, 0], ["Fe", "8c", 0.25, 0.25, 0.25], ["Al", "4b", 0.5, 0.5, 0.5]]}}, "notes_on_the_results": {"notes": ["Relaxed Fe₃Al: space group Fm-3m, 4 atoms in the primitive cell, 11.99 Å³ per atom, 6.74 g/cm³", "Neighbours: Fe1 has 8 Fe at 2.50 Å and 6 Al at 2.88 Å. Fe2 has 10 Fe (4 at 2.50 and 6 at 2.88 Å) and 4 Al at 2.50 Å. Al has 14 Fe (8 at 2.50 and 6 at 2.88 Å).", "Formation energy: −0.147 eV per atom, from ferromagnetic bcc Fe (space group Im-3m) and fcc Al (space group Fm-3m).", "Magnetism: ferromagnetic, with a net moment of 7.37 μB per formula unit (μ₀M = 1.792 T). The moments within atomic spheres, whose radii are about 0.4 of each atom's shortest bond and so grow with it, are Fe1 2.63, Fe2 2.62, Al −0.11 μB.", "This is the lowest state found from nine collinear starts. On the structure relaxed from parallel spins, rougher runs with fewer k-points give the states these energies in meV per Fe, by the share of pairs that are opposed: parallel, 0; 1/4 of Fe1–Fe2 at 2.50 Å and 1/3 of Fe2–Fe2 at 2.88 Å, +109; 1/4 of Fe1–Fe2 at 2.50 Å and half of Fe2–Fe2 at 2.88 Å, +128; all of Fe1–Fe2 at 2.50 Å and none of Fe2–Fe2 at 2.88 Å, +464. With each relaxed and with the full k-points, the best other state of this shape lies 120 meV per Fe higher. One opposed order ends in a cell of another shape, which differs from this one by a strain of up to 11%, and lies 65 meV per Fe above this state. That isn't a coupling of the spins, and isn't counted as one. An order that turns over less often, as with two layers up and two down, or unevenly, as with one spin in four, lies closer to parallel spins, at +65 meV per Fe with the full k-points, but isn't counted as the best other state. The list leaves out further states, from +164 up.", "Band gap (r²SCAN+D4): none, so it is a metal. The density of states at the Fermi level, averaged over about 0.1 eV, is 1.11 per eV per atom. Its spin polarisation is 70%, in favour of the minority spin."]}, "run_times": {"this_calculation": ["r²SCAN+D4 single point, 11 runs: from 3 s (4 atoms, 9×9×9 k-mesh, light settings) to 11 s (8 atoms, 432 k-points, spin-polarised, light settings) on 4 vCPUs (AMD EPYC), summing to 66 s.", "r²SCAN+D4 single point, 2 runs (16 atoms, spin-polarised): 14 s (216 k-points, light settings) and 18 s (480 k-points) on 16 vCPUs (Intel Xeon).", "r²SCAN+D4 relaxation (4 atoms, 9×9×9 k-mesh, spin-polarised, 6 steps): 6 s on 4 vCPUs (AMD EPYC).", "r²SCAN+D4 relaxation, 5 runs (spin-polarised): from 8 s (4 atoms, 16×16×16 k-mesh, 5 steps) to 25 s (16 atoms, 210 k-points, 11 steps) on 16 vCPUs, summing to 84 s.", "r²SCAN+D4 single point with band energies (4 atoms, 16×16×16 k-mesh, bands at 145 k-points, spin-polarised): 8 s on 4 vCPUs (AMD EPYC).", "Together these used 36 vCPU-minutes."]}}